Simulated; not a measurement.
{"formula": "Ba2Ca2Bi2Se", "space_group": "I4/mmm", "property": "orbital make-up of the electronic states", "method": {"name": "r²SCAN+rVV10, with Löwdin's projections of the states", "program": "our DFT code", "known_error": "In our tests on 61 crystals, our DFT code and VASP agreed within 0.05 eV on a centre and 1 point on a share nine times in ten, but another choice of orbitals often changes a share by 10 to 60% of itself, and typically moves a centre by 0.1 eV, or by 0.3 for an early metal's d and 0.7 for a metal's p."}, "notes": ["Our DFT code projects the states on free atoms' orbitals, made orthogonal by Löwdin's method, and our own script averages over energy, so counts and shares are approximate.", "A shell's centre is the mean energy of the middle 80% of its filled states, over all its element's atoms, and its marks are the means around their 10% and 90% points. Its count includes its share of the bonds, so a formally empty shell has one too.", "Energies are from the valence-band top, and states are counted down to −17 eV. A shell may have gaps between its marks, so its centre is a mean and needn't be a level. Weight in a distant band can pull a mark far out, and the centre too.", "The shares of the highest filled and the lowest empty state are means over any states that are degenerate with them. Those within 0.3 eV can differ, since a flatter band nearby can outweigh that state.", "The rest of the states lies in shells that aren't named, such as most elements' outer s, or in no orbital, as between the atoms. Most metals' empty p shells aren't projected on, so their neighbours' counts and shares take in part of that weight.", "The empty d shells of Ba and Ca are projected on for the shares, and not for the counts.", "The d shells of Ba and Ca are wide enough to take in part of the neighbours' states, so their weight in the filled states can be too high.", "These states are calculated without spin–orbit coupling, which would split Ba 5p, Bi 6p and Se 4p, and could mix or swap the make-up of the band edges.", "The remaining notes are on the crystal's structure and ground state.", "The ground state's two gaps alone don't show whether spin–orbit coupling has inverted the bands.", "Without spin–orbit coupling, the gap in r²SCAN+rVV10 of a compound of Pb, Bi or Po can be far wider than the real one, as it is in PbTe and Bi₂Te₃.", "With spin–orbit coupling a gap in r²SCAN+rVV10 is usually too narrow, unless the bands are inverted, so it needn't be nearer the real one than the gap without."], "values": {"filled_shells": {"Ba 5p": {"electrons_per_atom": 6.0, "centre_eV": -13.94, "lower_mark_eV": -14.2, "upper_mark_eV": -13.6}, "Bi 6s": {"electrons_per_atom": 1.9, "centre_eV": -9.63, "lower_mark_eV": -9.7, "upper_mark_eV": -9.5}, "Bi 6p": {"electrons_per_atom": 4.9, "centre_eV": -1.08, "lower_mark_eV": -1.9, "upper_mark_eV": -0.5}, "Se 4p": {"electrons_per_atom": 5.4, "centre_eV": -3.68, "lower_mark_eV": -4.3, "upper_mark_eV": -2.6}}, "shares_within_0.3_eV_of_the_valence_band_top_percent": {"Bi 6p": 76, "Ba 5d": 11, "Se 4p": 6, "Ca 3d": 2, "the rest": 4}, "shares_within_0.3_eV_of_the_conduction_band_bottom_percent": {"Ba 5d": 81, "Ca 3d": 7, "Bi 6p": 5, "the rest": 6}, "shares_of_the_highest_filled_state_percent": {"Bi 6p": 75, "Ba 5d": 12, "Se 4p": 9, "Bi 6s": 1, "the rest": 3}, "shares_of_the_lowest_empty_state_percent": {"Ba 5d": 83, "Ca 3d": 10, "the rest": 7}}, "structure": {"cell": {"a": 5.377, "c": 18.264}, "sites": [["Ba", "4e", 0, 0, 0.1759], ["Ca", "4c", 0, 0.5, 0], ["Bi", "4e", 0, 0, 0.3734], ["Se", "2a", 0, 0, 0]], "relaxed_in": "r²SCAN+rVV10", "starting_structure": "a calculated one from the Alexandria database"}, "ground_state": {"method": "r²SCAN+rVV10", "program": "our DFT code", "energy_above_hull_meV_per_atom": 34, "magnetic_order": "none"}, "notes_on_the_results": {"notes": ["The highest energy at which Ba 5p holds most of the states is −13.80 eV, and the next band begins 0.50 eV above that."]}, "run_times": {"this_property": ["Our DFT code, r²SCAN+rVV10 single point with density of states, 2 runs (7 atoms, 6×6×6 k-mesh, 11×11×11 k-mesh for the density of states): 18 to 27 s each on 16 vCPUs (AMD EPYC).", "Of these, the runs added for the analysis of the shells (methods run: r²SCAN+rVV10) used 4.8 vCPU-minutes.", "Of these, the runs added for the analysis of the band edges (methods run: r²SCAN+rVV10) used 7.2 vCPU-minutes.", "A calculation may also rest on runs that weren't added for it."]}}